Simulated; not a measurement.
{"material": "amorphous SiO₂/largely crystalline HfO₂ with an oxide layer of 50% Dy and 50% La, at 3.6×10¹⁴ cations/cm²", "family": "thinner and thicker dipole layers between amorphous silica and largely crystalline hafnia", "design": {"dopant": "La", "codopant": "Dy", "share": 50, "cations": 4}, "added_cations_1e14_per_cm2": {"Dy": 1.81, "La": 1.81}, "method": "Learned potentials made this structure. NEP89 quenched the two films, and PET-MAD relaxed them, and then, with every mass set to 25 u, melted the middle of the stack at 5000 K, held it at 3200 K for 4.5 ps, cooled it to 1400 K in 9 ps and then to 100 K, and relaxed it. r²SCAN in our DFT code at 500 eV (PAW, Γ point, dipole correction) then relaxed it for up to 12 steps, towards 0.12 eV/Å. Atoms tagged 0 stayed where the potentials put them, and those tagged 2 moved as one body. The undoped stacks' and crystalline oxides' values were calculated beforehand in our DFT code, with the same PAW files. A threshold shift is the vacuum step of a blank, which is the same stack with a layer of HfO₂, less this stack's. The learned potential is poor for open 4f shells, so it melted Y in place of Dy, and only the DFT relaxation tells the two apart. There Dy is trivalent, with its 4f electrons held in the core, so their levels are left out of the gap. The blank's layer has as many cations as this one. What HSE06 adds to the blank is taken from a blank with eight. No cell was tested for whether bonds still join the silica to the hafnia.", "check_against_measurements": "At this dose the method failed its check. With La, Al and Y, mean shifts from the blank were 0.165 V off, where predicting no shift gives 0.166, though the three came out in the measured order. From the stack with no layer, which wasn't the check's zero, they were 0.05 V off. The measured values were interpolated or scaled from other doses, and the other elements and quantities are unchecked at this one. Measured with Dy alone, in other stacks: about −0.25 V from a 1 nm cap, of which an unknown share reached the interface (Van Elshocht et al., Journal of Vacuum Science and Technology B 27, 209, 2009). Measured with La alone, in other stacks: −55 mV for each 10¹⁴/cm² (Suarez-Segovia et al., IEEE Electron Device Letters), and −0.35 V from a cap of unknown dose (Sato et al., VLSI Symposium 2008).", "limits": "There is no silicon channel, gate metal or fixed charge, and the layer was put at the interface by hand. The potentials have no explicit long-range electrostatics. PET-MAD's energies favour large dipoles more than r²SCAN's do, so it probably exaggerates differences between layers. The slab's free faces can set its gap. The melt's height is fixed by an assumed volume for each oxide, which the added thickness mostly repeats.", "note": "This is one small glass. Its step scatters from glass to glass by 0.6 to 1.2 V, depending on the layer, so only the mean of many is a prediction. A state's shares are as our DFT code divides it among the atoms, and another division would give other shares.", "caution": "Some of these results are doubtful; see the notes after them.", "zero_of_the_shifts": "The blank only adds HfO₂ to HfO₂, which should shift nothing, yet its vacuum step lies 0.21 ± 0.05 V from that of the stack with no layer, for an unknown cause. So the zero of these shifts is unsure by about that much, and those from the blank were mostly more negative than the measured ones.", "threshold_shift_of_all_cells_V": {"mean": -0.312, "standard_error": 0.072, "cells": 128, "mean_from_the_stack_with_no_layer": -0.099}, "r2SCAN": {"vacuum_step_hafnia_less_silica_eV": -0.735, "slab_gap_eV": 4.383, "highest_filled_state_shares": {"O": 0.95, "Si": 0.0, "Hf": 0.04, "La": 0.0, "Dy": 0.0}, "lowest_empty_state_shares": {"O": 0.57, "Si": 0.06, "Hf": 0.11, "La": 0.21, "Dy": 0.06}, "threshold_shift_V": -0.184, "largest_force_left_eV_per_angstrom": 0.115, "dopants": {"Dy": {"effective_coordination_number": 4.9, "oxygen_bond_angstrom": 2.237, "share_of_its_oxygens_on_Si": 0.33, "share_of_its_oxygens_on_Hf": 0.67}, "La": {"effective_coordination_number": 4.06, "oxygen_bond_angstrom": 2.328, "share_of_its_oxygens_on_Si": 0.22, "share_of_its_oxygens_on_Hf": 0.78}}, "Si_O_Si_bridges": 46, "oxygens_on_one_Si": 5, "O_O_bonds": 0}, "structure_from_the_learned_potentials": {"cell_angstrom": [10.5, 10.5, 28.0], "elements": "O Si O Si O O O O O O Si O Si O O O O Si O Si O O O Si O O Si O O O O Si Si Si O O Si O Si O O O O O O O Si Si Si O Si O Si Si O Si O O O O Si O Si Si O O O O O O Si O O Hf O O Hf Hf Hf Hf O Hf O O Hf O Hf Hf Hf Hf O Hf O O O Hf O O Hf Hf O O O O O O O O O O O Hf Hf O O O O O Hf O Hf Hf O Hf Hf O O O Hf O O O O O O O Hf O O O O O O O O La O Dy O La O O O Dy", "tags": "0111001110100100101001000110011000001110001100011101000001111011111110112112122221121222211112211221122221221212112122212112111222211211111212111111111111", "positions_angstrom": [[3.092, 1.121, 7.579], [2.556, 7.885, 12.544], [5.429, 5.944, 9.617], [6.465, 10.416, 10.445], [2.183, 6.984, 5.788], [3.866, 6.94, 7.829], [1.634, 2.178, 9.67], [10.214, 7.896, 10.201], [2.803, 0.927, 11.692], [9.058, 6.115, 8.497], [3.325, 10.215, 10.681], [5.565, 9.463, 7.421], [1.804, 0.98, 8.545], [10.477, 5.301, 10.355], [3.583, 2.873, 5.765], [0.832, 9.074, 6.426], [8.882, 3.347, 10.607], [8.568, 6.41, 6.987], [2.236, 10.195, 9.467], [7.041, 9.083, 7.982], [3.903, 4.361, 8.062], [3.262, 8.302, 13.911], [1.005, 6.893, 8.1], [4.42, 4.039, 6.548], [9.868, 6.897, 6.097], [7.545, 5.333, 11.313], [7.508, 9.19, 13.081], [9.535, 0.22, 5.418], [8.294, 2.97, 8.048], [0.968, 8.093, 12.533], [4.845, 0.083, 10.249], [8.001, 0.454, 5.951], [0.483, 0.132, 6.153], [3.167, 1.306, 5.974], [6.786, 10.088, 5.213], [8.024, 4.979, 6.364], [3.299, 4.983, 11.583], [6.36, 3.517, 9.856], [9.2, 4.842, 11.391], [7.524, 7.674, 7.229], [7.779, 2.079, 5.772], [0.487, 0.898, 7.6], [6.974, 9.11, 9.587], [0.418, 2.003, 12.089], [7.997, 10.326, 7.48], [5.934, 3.531, 6.755], [3.774, 6.914, 6.184], [7.782, 2.73, 9.609], [1.803, 2.181, 11.29], [6.914, 7.718, 13.33], [7.532, 3.424, 6.696], [4.268, 4.737, 14.893], [3.947, 5.738, 8.935], [5.308, 9.598, 5.824], [4.627, 8.132, 5.472], [0.841, 7.464, 6.576], [4.285, 0.281, 5.406], [7.344, 1.19, 9.949], [6.694, 10.085, 11.993], [8.654, 2.025, 13.809], [10.076, 2.638, 13.358], [4.343, 5.45, 5.72], [10.4, 6.536, 9.29], [6.146, 4.902, 10.648], [9.054, 9.016, 12.482], [2.979, 6.265, 12.543], [2.548, 3.566, 11.88], [2.883, 5.552, 10.121], [7.462, 10.018, 14.459], [1.712, 0.873, 5.342], [10.007, 7.889, 11.817], [6.802, 5.446, 14.901], [3.726, 3.12, 20.78], [6.397, 7.809, 17.345], [2.822, 4.775, 19.003], [8.927, 8.366, 22.735], [1.488, 10.005, 18.504], [10.224, 3.115, 22.363], [2.312, 8.367, 21.262], [4.976, 3.115, 22.364], [6.447, 10.115, 20.972], [7.436, 1.36, 15.193], [6.623, 9.914, 17.546], [8.976, 6.614, 20.777], [8.675, 10.209, 18.425], [8.926, 1.368, 22.734], [10.224, 6.614, 22.362], [10.225, 10.114, 22.364], [7.561, 1.365, 21.259], [1.223, 4.938, 17.085], [2.368, 8.255, 19.182], [3.491, 2.809, 18.622], [5.681, 2.179, 14.817], [8.976, 10.114, 20.777], [3.678, 8.368, 22.738], [5.841, 4.374, 16.296], [10.421, 0.842, 18.512], [3.677, 4.872, 22.739], [2.311, 4.868, 21.263], [3.683, 6.645, 18.658], [3.566, 10.028, 17.6], [0.868, 4.866, 22.785], [3.677, 1.368, 22.737], [8.927, 4.867, 22.736], [1.199, 6.617, 20.974], [0.569, 2.427, 14.643], [8.977, 3.116, 20.776], [6.12, 8.364, 22.783], [8.89, 0.798, 16.567], [6.449, 3.115, 20.974], [5.06, 1.659, 19.053], [4.975, 10.114, 22.364], [0.298, 1.648, 16.583], [7.76, 8.365, 19.159], [6.12, 1.365, 22.785], [10.223, 8.737, 18.41], [1.198, 3.116, 20.976], [1.198, 10.117, 20.975], [7.562, 4.865, 21.259], [7.801, 1.38, 19.18], [2.311, 1.367, 21.263], [9.226, 6.898, 18.679], [0.258, 5.746, 18.533], [7.561, 8.366, 21.26], [5.044, 10.252, 18.86], [2.576, 6.65, 16.96], [4.466, 3.1, 16.949], [3.726, 10.117, 20.779], [4.975, 6.615, 22.363], [6.447, 6.615, 20.972], [3.727, 6.618, 20.779], [7.945, 4.998, 19.09], [10.077, 3.414, 17.403], [0.869, 8.366, 22.787], [9.7, 4.177, 12.873], [2.334, 1.274, 19.197], [8.47, 3.196, 18.491], [1.996, 2.929, 16.933], [8.229, 7.036, 16.899], [0.869, 1.365, 22.787], [3.263, 8.728, 11.344], [6.12, 4.864, 22.785], [5.412, 5.864, 17.634], [1.34, 10.348, 16.478], [5.088, 8.115, 18.861], [3.487, 2.671, 14.874], [0.332, 5.559, 15.514], [5.144, 6.64, 14.026], [5.105, 7.937, 15.839], [8.9, 6.174, 14.602], [9.441, 6.449, 12.261], [7.366, 3.119, 16.791], [4.927, 4.779, 11.799], [2.989, 8.617, 16.013]]}, "structure_after_r2SCAN": {"cell_angstrom": [10.5, 10.5, 28.0], "elements": "O Si O Si O O O O O O Si O Si O O O O Si O Si O O O Si O O Si O O O O Si Si Si O O Si O Si O O O O O O O Si Si Si O Si O Si Si O Si O O O O Si O Si Si O O O O O O Si O O Hf O O Hf Hf Hf Hf O Hf O O Hf O Hf Hf Hf Hf O Hf O O O Hf O O Hf Hf O O O O O O O O O O O Hf Hf O O O O O Hf O Hf Hf O Hf Hf O O O Hf O O O O O O O Hf O O O O O O O O La O Dy O La O O O Dy", "tags": "0111001110100100101001000110011000001110001100011101000001111011111110112112122221121222211112211221122221221212112122212112111222211211111212111111111111", "positions_angstrom": [[3.092, 1.121, 7.579], [2.571, 7.896, 12.53], [5.434, 5.956, 9.602], [6.469, 10.424, 10.431], [2.183, 6.984, 5.788], [3.866, 6.94, 7.829], [1.673, 2.193, 9.652], [10.224, 7.894, 10.176], [2.84, 0.931, 11.664], [9.058, 6.115, 8.497], [3.34, 10.209, 10.656], [5.565, 9.463, 7.421], [1.804, 0.98, 8.545], [10.497, 5.286, 10.332], [3.583, 2.873, 5.765], [0.832, 9.074, 6.426], [8.884, 3.346, 10.601], [8.568, 6.41, 6.987], [2.235, 10.19, 9.455], [7.041, 9.083, 7.982], [3.903, 4.361, 8.062], [3.295, 8.315, 13.885], [1.005, 6.893, 8.1], [4.42, 4.039, 6.548], [9.868, 6.897, 6.097], [7.573, 5.352, 11.284], [7.522, 9.188, 13.039], [9.535, 0.22, 5.418], [8.294, 2.97, 8.048], [0.984, 8.11, 12.509], [4.853, 0.076, 10.21], [8.001, 0.454, 5.951], [0.483, 0.132, 6.153], [3.167, 1.306, 5.974], [6.786, 10.088, 5.213], [8.024, 4.979, 6.364], [3.316, 4.997, 11.579], [6.367, 3.54, 9.843], [9.222, 4.842, 11.375], [7.524, 7.674, 7.229], [7.779, 2.079, 5.772], [0.487, 0.898, 7.6], [6.985, 9.114, 9.583], [0.459, 1.998, 12.045], [7.997, 10.326, 7.48], [5.934, 3.531, 6.755], [3.774, 6.914, 6.184], [7.78, 2.738, 9.606], [1.851, 2.188, 11.271], [6.917, 7.72, 13.239], [7.532, 3.424, 6.696], [4.346, 4.727, 14.845], [3.947, 5.738, 8.935], [5.308, 9.598, 5.824], [4.627, 8.132, 5.472], [0.841, 7.464, 6.576], [4.285, 0.281, 5.406], [7.334, 1.2, 9.926], [6.7, 10.117, 11.981], [8.696, 1.974, 13.73], [10.112, 2.616, 13.311], [4.343, 5.45, 5.72], [10.406, 6.528, 9.283], [6.167, 4.926, 10.634], [9.061, 9.023, 12.43], [2.976, 6.271, 12.535], [2.591, 3.565, 11.876], [2.887, 5.552, 10.118], [7.506, 9.983, 14.439], [1.712, 0.873, 5.342], [10.025, 7.898, 11.791], [6.861, 5.431, 14.812], [3.828, 3.071, 20.706], [6.487, 7.777, 17.279], [2.908, 4.722, 18.927], [9.028, 8.317, 22.661], [1.57, 9.964, 18.445], [10.325, 3.066, 22.289], [2.414, 8.318, 21.188], [5.077, 3.066, 22.29], [6.548, 10.066, 20.898], [7.502, 1.333, 15.149], [6.718, 9.874, 17.476], [9.077, 6.566, 20.703], [8.766, 10.17, 18.351], [9.028, 1.319, 22.66], [10.325, 6.566, 22.288], [10.326, 10.065, 22.29], [7.662, 1.316, 21.185], [1.325, 4.888, 17.038], [2.473, 8.214, 19.094], [3.585, 2.752, 18.558], [5.755, 2.138, 14.745], [9.077, 10.065, 20.703], [3.779, 8.319, 22.664], [5.938, 4.352, 16.225], [10.511, 0.799, 18.454], [3.778, 4.823, 22.665], [2.412, 4.82, 21.189], [3.786, 6.589, 18.594], [3.666, 10.026, 17.527], [0.969, 4.817, 22.711], [3.778, 1.32, 22.663], [9.028, 4.818, 22.662], [1.3, 6.568, 20.9], [0.606, 2.401, 14.591], [9.078, 3.067, 20.702], [6.222, 8.316, 22.709], [8.988, 0.767, 16.495], [6.55, 3.066, 20.9], [5.152, 1.613, 18.996], [5.076, 10.066, 22.29], [0.394, 1.598, 16.516], [7.843, 8.313, 19.082], [6.221, 1.316, 22.712], [10.307, 8.696, 18.337], [1.299, 3.067, 20.902], [1.3, 10.068, 20.901], [7.663, 4.816, 21.185], [7.892, 1.335, 19.105], [2.412, 1.318, 21.189], [9.32, 6.858, 18.613], [0.362, 5.727, 18.462], [7.662, 8.317, 21.186], [5.137, 10.209, 18.798], [2.69, 6.586, 16.895], [4.583, 3.098, 16.909], [3.828, 10.068, 20.705], [5.076, 6.566, 22.289], [6.548, 6.566, 20.898], [3.828, 6.569, 20.705], [8.045, 4.942, 19.012], [10.207, 3.362, 17.376], [0.97, 8.317, 22.713], [9.737, 4.163, 12.848], [2.42, 1.232, 19.127], [8.572, 3.148, 18.42], [2.106, 2.865, 16.84], [8.316, 6.983, 16.834], [0.97, 1.316, 22.713], [3.277, 8.727, 11.323], [6.221, 4.815, 22.711], [5.513, 5.832, 17.569], [1.421, 10.296, 16.421], [5.173, 8.076, 18.789], [3.56, 2.658, 14.817], [0.422, 5.513, 15.473], [5.186, 6.63, 13.977], [5.174, 7.904, 15.782], [8.979, 6.152, 14.578], [9.483, 6.447, 12.234], [7.482, 3.097, 16.698], [4.946, 4.812, 11.787], [3.063, 8.568, 16.0]]}, "notes_on_the_results": {"known_limit": "Where our DFT code holds a lanthanide's 4f shell in the core, it uses pslibrary's PAW files with an added f projector. That projector was set by agreement with VASP, so a repeat in VASP isn't wholly independent. "}, "run_times": ["melt and quench of 2 cells with the learned potential PET-MAD, 64 runs (154 atoms): 1,974 to 5,751 s each on 4 vCPUs (AMD EPYC, Intel Xeon).", "r²SCAN relaxation in our DFT code, 128 runs (154 atoms): 101 to 719 s each on 16 vCPUs (AMD EPYC, Intel Xeon).", "HSE06 single point in our DFT code, 4 runs (154 atoms): 476 to 935 s each on 16 vCPUs (AMD EPYC, Intel Xeon)."]}